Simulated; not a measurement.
{"formula": "TaCoNi4", "space_group": "F-43m", "property": "orbital make-up of the electronic states", "method": {"name": "r²SCAN, with Löwdin's projections of the states", "program": "our DFT code", "known_error": "In our tests on 61 crystals, our DFT code and VASP agreed within 0.05 eV on a centre and 1 point on a share nine times in ten, but another choice of orbitals often changes a share by 10 to 60% of itself, and typically moves a centre by 0.1 eV, or by 0.3 for an early metal's d and 0.7 for a metal's p."}, "notes": ["Our DFT code projects the states on free atoms' orbitals, made orthogonal by Löwdin's method, and our own script averages over energy, so counts and shares are approximate.", "A shell's centre is the mean energy of the middle 80% of its filled states, over all its element's atoms, and its marks are the means around their 10% and 90% points. Its count includes its share of the bonds, so a formally empty shell has one too.", "Energies are from the Fermi level, and states are counted down to −12 eV, or −17 for Ta 5d. A shell may have gaps between its marks, so its centre is a mean and needn't be a level. Weight in a distant band can pull a mark far out, and the centre too.", "Densities of states are of both spins, and are converged to about 5%, except beside narrow peaks and in dips. Those at the Fermi level are averaged over about 0.1 eV, so beside a steep edge they take in its tail.", "The rest of the states lies in shells that aren't named, such as most elements' outer s, or in no orbital, as between the atoms. Most metals' empty p shells aren't projected on, so their neighbours' counts and shares take in part of that weight.", "These states are calculated without spin–orbit coupling, which would split Ta 5d.", "The remaining notes are on the crystal's structure and ground state.", "r²SCAN puts the magnetic metals Cr, Fe and Co too low in energy beside many of their compounds, so one that has been made can seem unstable, most of all where that element is among its competing phases.", "r²SCAN can give a metal moments that are too large, or that the real one lacks, and can choose the wrong order."], "values": {"filled_shells": {"Ta 5d": {"electrons_per_atom": 4.1, "centre_eV": -3.13, "lower_mark_eV": -5.3, "upper_mark_eV": -0.9}, "Co 3d": {"electrons_per_atom": 7.7, "centre_eV": -2.38, "lower_mark_eV": -4.3, "upper_mark_eV": -0.7}, "Ni 3d": {"electrons_per_atom": 8.8, "centre_eV": -2.38, "lower_mark_eV": -4.3, "upper_mark_eV": -0.7}}, "states_at_the_fermi_level_per_eV_per_atom": 0.52, "mean_states_per_eV_per_atom_in_ranges_from_the_fermi_level": {"−1.5 to 0 eV": 1.71, "−0.3 to 0 eV": 0.72, "0 to 0.3 eV": 0.59, "0 to 1.5 eV": 0.64}, "shares_at_the_fermi_level_percent": {"Ni 3d": 53, "Ta 5d": 16, "Co 3d": 14, "the rest": 17}, "states_at_the_fermi_level_per_eV_per_atom_of_its_element": {"Ta 5d": 0.49, "Co 3d": 0.44, "Ni 3d": 0.41}}, "structure": {"cell": {"a": 6.546}, "sites": [["Ta", "4a", 0, 0, 0], ["Co", "4c", 0.25, 0.25, 0.25], ["Ni", "16e", 0.6242, 0.6242, 0.6242]], "relaxed_in": "r²SCAN", "starting_structure": "a calculated one from the Alexandria database"}, "ground_state": {"method": "r²SCAN", "program": "our DFT code", "energy_above_hull_meV_per_atom": 59, "magnetic_order": "ferromagnetic"}, "notes_on_the_results": {"notes": ["Within 1.5 eV of the Fermi level the density of states, per eV and atom and averaged over about 0.1 eV, is highest (2.82) at −1.20 eV. It stays above half of that from −2.03 to −0.53 eV, which reaches beyond those 1.5 eV. Within 1.5 eV of the Fermi level it is lowest (0.35) at +1.25 eV."]}, "run_times": {"this_property": ["Our DFT code, r²SCAN single point with density of states (6 atoms, 9×9×9 k-mesh, 17×17×17 k-mesh for the density of states, spin-polarised): 78 s on 4 vCPUs (Intel Xeon)."]}}